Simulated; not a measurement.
{"series": "On fluorides and fluorinated surfaces, AlCl(CH₃)₂ hands one CH₃ to a metal atom that has 2 already, and leaves with one of the surface's halogen atoms", "what_changes": "the surface", "about": "These values are gathered from the members' own records, and the series may have further members that aren't given here. A pair of members is compared in the methods that have both. The methods disagree on it if two put it in opposite orders, each by more than any stated margin, and it's otherwise too close to tell if one is within that margin. Signs are counted likewise. A percentage is null where the mean size is within the margin. Agreement between methods doesn't show that they're right.", "quantities": [{"quantity": "the barrier from the lowest earlier minimum on the surface to the saddle, in eV", "methods_and_checks": ["A model of a step in thermal atomic layer etching. Materials and reagents are varied systematically, so this pair needn't be a known or workable etch. A star marks what is bound to the surface. Each gas is the one written molecule, though some would condense or form dimers, as those of Al and Ga do strongly. Plane-wave PAW DFT on slabs in the DFT code, with no zero-point terms. A learned potential proposed the structures, r²SCAN+rVV10 converged them, and any other method is a single point on those. This sort missed our check against the temperatures at which chlorosilanes begin to exchange Cl for F on fluoride powders, which tests only an order. Over 14 cases, the path's highest point over the free reagent in r²SCAN+rVV10 put 16 of 22 like pairs (73%) in the measured order, where the mark was 75% and chance gives 50%. No other reagent or sort of surface was tested. Si(CH₃)₄, which doesn't react, lay above SiCl₄ on 5 of the 5 fluorides that have both values, where the mark was 5 of 6. No single step's measured barrier was found. RPBE has no dispersion term, so can put a state that dispersion binds, as it does a large adsorbed molecule, far too high. The methods' agreement is therefore also counted without it. A search with twice the effort and another seed led DFT to a highest saddle or a product over 0.1 eV lower in 8 of 28 repeated cases (by up to 1.19 eV), and to another sort of outcome in 3. On bare oxides alone, it found a lower one in 4 of 7. "], "members": [{"member": "HfF₄(100)", "note": "F* + AlCl(CH₃)₂ → CH₃* + AlFCl(CH₃). Al goes to a bridging F of the same Hf atom. In r²SCAN+rVV10 this path's own products lie 1.2 eV above the saddle. Other bonds have also changed by the path's end. The forms with several ligands are from one search alone. Its own record lists a doubt. It counts from the gas bound at another site.", "HSE06-D3(BJ)": 2.17, "RPBE": 2.4, "ωB97M-V": 2.13}, {"member": "InF₃(01-12)", "note": "F* + AlCl(CH₃)₂ → CH₃* + AlFCl(CH₃). Al goes to a bridging F of the same In atom. The Al–F bond is already made at the path's start, and its forming may have a barrier. In r²SCAN+rVV10 this path's own products lie 0.8 eV above the saddle. No path was converged up to one of its minima, so a higher saddle may lie there. Other bonds have also changed by the path's end. Another bond has changed by its saddle, so its barrier may be partly another reaction's. The forms with several ligands are from one search alone. Its starting surface may be metastable. Other bonds changed too, so its value isn't this step's."}, {"member": "LaF₃(0001)", "note": "F* + AlCl(CH₃)₂ → CH₃* + AlFCl(CH₃). Al goes to a bridging F that isn't bonded to that La atom. The Al–F bond is already made at the path's start, and its forming may have a barrier. In r²SCAN+rVV10 this path's own products lie 0.8 eV above the saddle. Once the gas had left, the ligand moved to another atom. The forms with several ligands are from one search alone.", "HSE06-D3(BJ)": 2.12, "rev-vdW-DF2": 2.03, "RPBE": 2.17, "ωB97M-V": 2.09}, {"member": "ScF₃(100) at its fivefold site", "note": "F* + AlCl(CH₃)₂ → CH₃* + AlFCl(CH₃). Al goes to a bridging F of the same Sc atom. In r²SCAN+rVV10 this path's own products lie 1.2 eV above the saddle. Other bonds have also changed by the path's end. The forms with several ligands are from one search alone. Its starting surface lies 0.8 eV above its lowest form. Its own record lists a doubt. ", "r²SCAN+rVV10": 2.7, "HSE06-D3(BJ)": 2.72, "rev-vdW-DF2": 2.46, "RPBE": 2.09, "ωB97M-V": 2.74}, {"member": "fluorinated bixbyite In₂O₃(111), with 3.4 F per nm²", "note": "F* + AlCl(CH₃)₂ → CH₃* + AlFCl(CH₃). Al goes to a bridging F of the same In atom. In r²SCAN+rVV10 this path's own products lie 0.9 eV above the saddle. The forms with several ligands are from one search alone. Before this step the metal atom has already moved 2.7 Å from its site. Its starting surface may be metastable. Its own record lists a doubt. It counts from the gas bound at another site.", "HSE06-D3(BJ)": 1.62, "rev-vdW-DF2": 1.47, "RPBE": 1.34}, {"member": "fluorinated monoclinic HfO₂(-111), with 18.3 F per nm²", "note": "F* + AlCl(CH₃)₂ → CH₃* + AlFCl(CH₃). Al goes to a bridging F that isn't bonded to that Hf atom. The path also pulls the metal atom from its site. The Al–F bond is already made at the path's start, and its forming may have a barrier. In r²SCAN+rVV10 this path's own products lie 1.2 eV above the saddle. No path was converged up to one of its minima, so a higher saddle may lie there. The forms with several ligands are from one search alone. Its own record lists a doubt. It counts from the gas bound at another site.", "r²SCAN+rVV10": 1.46, "HSE06-D3(BJ)": 1.35, "rev-vdW-DF2": 1.16, "RPBE": 0.18, "ωB97M-V": 1.53}, {"member": "fluorinated monoclinic ZrO₂(-111), with 18.0 F per nm²", "note": "F* + AlCl(CH₃)₂ → CH₃* + AlFCl(CH₃). Al goes to a bridging F that isn't bonded to that Zr atom. The path also pulls the metal atom from its site. The Al–F bond is already made at the path's start, and its forming may have a barrier. In r²SCAN+rVV10 this path's own products lie 1.2 eV above the saddle. No path was converged up to one of its minima, so a higher saddle may lie there. The forms with several ligands are from one search alone. Its own record lists a doubt. It counts from the gas bound at another site.", "r²SCAN+rVV10": 1.56, "HSE06-D3(BJ)": 1.56, "rev-vdW-DF2": 1.35, "RPBE": 0.68, "ωB97M-V": 1.61}, {"member": "fluorinated α-Al₂O₃(0001), with 10.2 F per nm²", "note": "F* + AlCl(CH₃)₂ → CH₃* + AlFCl(CH₃). Al goes to a terminal F that isn't bonded to that Al atom. In r²SCAN+rVV10 this path's own products lie 2.1 eV above the saddle. The forms with several ligands are from one search alone. Its starting surface may be metastable. Its path ends far above the lowest product."}, {"member": "fluorinated α-Al₂O₃(0001), with 15.3 F per nm²", "note": "F* + AlCl(CH₃)₂ → CH₃* + AlFCl(CH₃). Al goes to a bridging F of the same Al atom. The path also pulls the metal atom from its site. In r²SCAN+rVV10 this path's own products lie 1.1 eV above the saddle. No path was converged up to one of its minima, so a higher saddle may lie there. Other bonds have also changed by the path's end. Another bond has changed by its saddle, so its barrier may be partly another reaction's. The forms with several ligands are from one search alone. Other bonds changed too, so its value isn't this step's."}, {"member": "fluorinated β-Ga₂O₃(010), with 11.6 F per nm²", "note": "F* + AlCl(CH₃)₂ → CH₃* + AlFCl(CH₃). Al goes to a bridging F of the same Ga atom. It's on the prepared surface, which can rebuild to a lower form. The forms with several ligands are from one search alone. Before this step the metal atom has already moved 2.8 Å from its site. Its starting surface may be metastable. No path was found."}, {"member": "α-AlF₃(01-12) at its fivefold site", "note": "F* + AlCl(CH₃)₂ → CH₃* + AlFCl(CH₃). Al goes to a bridging F that isn't bonded to that Al atom. The path also pulls the metal atom from its site. The path's last stretch only trades one F for another, and may not be needed. The path starts with the metal atom's site already opened, whose barrier is unknown. In r²SCAN+rVV10 this path's own products lie 1.0 eV above the saddle. No path was converged up to one of its minima, so a higher saddle may lie there. The forms with several ligands are from one search alone. Its path's highest saddle is another motion's."}, {"member": "α-AlF₃(01-12) at its sixfold site", "note": "F* + AlCl(CH₃)₂ → CH₃* + AlFCl(CH₃). Al goes to a terminal F that isn't bonded to that Al atom. The Al–F bond is already made at the path's start, and its forming may have a barrier. In r²SCAN+rVV10 this path's own products lie 1.7 eV above the saddle. No path was converged up to one of its minima, so a higher saddle may lie there. Other bonds have also changed by the path's end. Another bond has changed by its saddle, so its barrier may be partly another reaction's. The forms with several ligands are from one search alone. Other bonds changed too, so its value isn't this step's."}, {"member": "α-AlF₃(01-12) with one added AlF₃ unit", "note": "F* + AlCl(CH₃)₂ → CH₃* + AlFCl(CH₃). Al goes to a terminal F that isn't bonded to that Al atom. The Al–F bond is already made at the path's start, and its forming may have a barrier. In r²SCAN+rVV10 this path's own products lie 0.8 eV above the saddle. Other bonds have also changed by the path's end. The forms with several ligands are from one search alone. Its own record lists a doubt.", "r²SCAN+rVV10": 1.71, "HSE06-D3(BJ)": 1.77, "rev-vdW-DF2": 1.8, "RPBE": 1.95, "ωB97M-V": 1.84}, {"member": "β-ZrF₄(100)", "note": "F* + AlCl(CH₃)₂ → CH₃* + AlFCl(CH₃). Al goes to a bridging F that isn't bonded to that Zr atom. The path's last stretch only trades one F for another, and may not be needed. In r²SCAN+rVV10 this path's own products lie 0.7 eV above the saddle. No path was converged up to one of its minima, so a higher saddle may lie there. In r²SCAN+rVV10 another proposed path, which wasn't followed, has a saddle 0.3 eV lower. Once the gas had left, the ligand moved to another atom. The forms with several ligands are from one search alone. Its path's highest saddle is another motion's."}]}, {"quantity": "the largest rise on the whole way from the reactants to the products, any desorption included, in eV", "methods_and_checks": ["A model of a step in thermal atomic layer etching. Materials and reagents are varied systematically, so this pair needn't be a known or workable etch. A star marks what is bound to the surface. Each gas is the one written molecule, though some would condense or form dimers, as those of Al and Ga do strongly. Plane-wave PAW DFT on slabs in the DFT code, with no zero-point terms. A learned potential proposed the structures, r²SCAN+rVV10 converged them, and any other method is a single point on those. This sort missed our check against the temperatures at which chlorosilanes begin to exchange Cl for F on fluoride powders, which tests only an order. Over 14 cases, the path's highest point over the free reagent in r²SCAN+rVV10 put 16 of 22 like pairs (73%) in the measured order, where the mark was 75% and chance gives 50%. No other reagent or sort of surface was tested. Si(CH₃)₄, which doesn't react, lay above SiCl₄ on 5 of the 5 fluorides that have both values, where the mark was 5 of 6. No single step's measured barrier was found. RPBE has no dispersion term, so can put a state that dispersion binds, as it does a large adsorbed molecule, far too high. The methods' agreement is therefore also counted without it. A search with twice the effort and another seed led DFT to a highest saddle or a product over 0.1 eV lower in 8 of 28 repeated cases (by up to 1.19 eV), and to another sort of outcome in 3. On bare oxides alone, it found a lower one in 4 of 7. "], "members": [{"member": "HfF₄(100)", "note": "F* + AlCl(CH₃)₂ → CH₃* + AlFCl(CH₃). Al goes to a bridging F of the same Hf atom. In r²SCAN+rVV10 this path's own products lie 1.2 eV above the saddle. Other bonds have also changed by the path's end. The forms with several ligands are from one search alone. Its path ends far above the lowest product."}, {"member": "InF₃(01-12)", "note": "F* + AlCl(CH₃)₂ → CH₃* + AlFCl(CH₃). Al goes to a bridging F of the same In atom. The Al–F bond is already made at the path's start, and its forming may have a barrier. In r²SCAN+rVV10 this path's own products lie 0.8 eV above the saddle. No path was converged up to one of its minima, so a higher saddle may lie there. Other bonds have also changed by the path's end. Another bond has changed by its saddle, so its barrier may be partly another reaction's. The forms with several ligands are from one search alone. Its starting surface may be metastable. Other bonds changed too, so its value isn't this step's."}, {"member": "LaF₃(0001)", "note": "F* + AlCl(CH₃)₂ → CH₃* + AlFCl(CH₃). Al goes to a bridging F that isn't bonded to that La atom. The Al–F bond is already made at the path's start, and its forming may have a barrier. In r²SCAN+rVV10 this path's own products lie 0.8 eV above the saddle. Once the gas had left, the ligand moved to another atom. The forms with several ligands are from one search alone.", "r²SCAN+rVV10": 2.9, "HSE06-D3(BJ)": 2.94, "rev-vdW-DF2": 2.57, "RPBE": 2.17, "ωB97M-V": 2.87}, {"member": "ScF₃(100) at its fivefold site", "note": "F* + AlCl(CH₃)₂ → CH₃* + AlFCl(CH₃). Al goes to a bridging F of the same Sc atom. In r²SCAN+rVV10 this path's own products lie 1.2 eV above the saddle. Other bonds have also changed by the path's end. The forms with several ligands are from one search alone. Its path ends far above the lowest product."}, {"member": "fluorinated bixbyite In₂O₃(111), with 3.4 F per nm²", "note": "F* + AlCl(CH₃)₂ → CH₃* + AlFCl(CH₃). Al goes to a bridging F of the same In atom. In r²SCAN+rVV10 this path's own products lie 0.9 eV above the saddle. The forms with several ligands are from one search alone. Before this step the metal atom has already moved 2.7 Å from its site. Its starting surface may be metastable. Its own record lists a doubt. It counts from the gas bound at another site.", "HSE06-D3(BJ)": 2.49, "rev-vdW-DF2": 2.0, "RPBE": 1.34, "ωB97M-V": 2.38}, {"member": "fluorinated monoclinic HfO₂(-111), with 18.3 F per nm²", "note": "F* + AlCl(CH₃)₂ → CH₃* + AlFCl(CH₃). Al goes to a bridging F that isn't bonded to that Hf atom. The path also pulls the metal atom from its site. The Al–F bond is already made at the path's start, and its forming may have a barrier. In r²SCAN+rVV10 this path's own products lie 1.2 eV above the saddle. No path was converged up to one of its minima, so a higher saddle may lie there. It runs up to this path's own products, which may lie far above their lowest form. The forms with several ligands are from one search alone. Its own record lists a doubt. It counts from the gas bound at another site.", "r²SCAN+rVV10": 2.62, "HSE06-D3(BJ)": 2.41, "rev-vdW-DF2": 1.89, "RPBE": 0.71, "ωB97M-V": 2.65}, {"member": "fluorinated monoclinic ZrO₂(-111), with 18.0 F per nm²", "note": "F* + AlCl(CH₃)₂ → CH₃* + AlFCl(CH₃). Al goes to a bridging F that isn't bonded to that Zr atom. The path also pulls the metal atom from its site. The Al–F bond is already made at the path's start, and its forming may have a barrier. In r²SCAN+rVV10 this path's own products lie 1.2 eV above the saddle. No path was converged up to one of its minima, so a higher saddle may lie there. It runs up to this path's own products, which may lie far above their lowest form. The forms with several ligands are from one search alone. Its own record lists a doubt. It counts from the gas bound at another site.", "r²SCAN+rVV10": 2.74, "HSE06-D3(BJ)": 2.66, "rev-vdW-DF2": 2.11, "RPBE": 0.71, "ωB97M-V": 2.83}, {"member": "fluorinated α-Al₂O₃(0001), with 10.2 F per nm²", "note": "F* + AlCl(CH₃)₂ → CH₃* + AlFCl(CH₃). Al goes to a terminal F that isn't bonded to that Al atom. In r²SCAN+rVV10 this path's own products lie 2.1 eV above the saddle. The forms with several ligands are from one search alone. Its starting surface may be metastable. Its path ends far above the lowest product."}, {"member": "fluorinated α-Al₂O₃(0001), with 15.3 F per nm²", "note": "F* + AlCl(CH₃)₂ → CH₃* + AlFCl(CH₃). Al goes to a bridging F of the same Al atom. The path also pulls the metal atom from its site. In r²SCAN+rVV10 this path's own products lie 1.1 eV above the saddle. No path was converged up to one of its minima, so a higher saddle may lie there. Other bonds have also changed by the path's end. Another bond has changed by its saddle, so its barrier may be partly another reaction's. The forms with several ligands are from one search alone. Other bonds changed too, so its value isn't this step's."}, {"member": "fluorinated β-Ga₂O₃(010), with 11.6 F per nm²", "note": "F* + AlCl(CH₃)₂ → CH₃* + AlFCl(CH₃). Al goes to a bridging F of the same Ga atom. It's on the prepared surface, which can rebuild to a lower form. The forms with several ligands are from one search alone. Before this step the metal atom has already moved 2.8 Å from its site. Its starting surface may be metastable. No path was found."}, {"member": "α-AlF₃(01-12) at its fivefold site", "note": "No reliable value was found."}, {"member": "α-AlF₃(01-12) at its sixfold site", "note": "F* + AlCl(CH₃)₂ → CH₃* + AlFCl(CH₃). Al goes to a terminal F that isn't bonded to that Al atom. The Al–F bond is already made at the path's start, and its forming may have a barrier. In r²SCAN+rVV10 this path's own products lie 1.7 eV above the saddle. No path was converged up to one of its minima, so a higher saddle may lie there. Other bonds have also changed by the path's end. Another bond has changed by its saddle, so its barrier may be partly another reaction's. The forms with several ligands are from one search alone. Other bonds changed too, so its value isn't this step's."}, {"member": "α-AlF₃(01-12) with one added AlF₃ unit", "note": "F* + AlCl(CH₃)₂ → CH₃* + AlFCl(CH₃). Al goes to a terminal F that isn't bonded to that Al atom. The Al–F bond is already made at the path's start, and its forming may have a barrier. In r²SCAN+rVV10 this path's own products lie 0.8 eV above the saddle. Other bonds have also changed by the path's end. The forms with several ligands are from one search alone. Other bonds changed too, so its value isn't this step's."}, {"member": "β-ZrF₄(100)", "note": "No reliable value was found."}]}, {"quantity": "the saddle's energy from the gas, in eV", "methods_and_checks": ["A model of a step in thermal atomic layer etching. Materials and reagents are varied systematically, so this pair needn't be a known or workable etch. A star marks what is bound to the surface. Each gas is the one written molecule, though some would condense or form dimers, as those of Al and Ga do strongly. Plane-wave PAW DFT on slabs in the DFT code, with no zero-point terms. A learned potential proposed the structures, r²SCAN+rVV10 converged them, and any other method is a single point on those. This sort missed our check against the temperatures at which chlorosilanes begin to exchange Cl for F on fluoride powders, which tests only an order. Over 14 cases, the path's highest point over the free reagent in r²SCAN+rVV10 put 16 of 22 like pairs (73%) in the measured order, where the mark was 75% and chance gives 50%. No other reagent or sort of surface was tested. Si(CH₃)₄, which doesn't react, lay above SiCl₄ on 5 of the 5 fluorides that have both values, where the mark was 5 of 6. No single step's measured barrier was found. RPBE has no dispersion term, so can put a state that dispersion binds, as it does a large adsorbed molecule, far too high. The methods' agreement is therefore also counted without it. A search with twice the effort and another seed led DFT to a highest saddle or a product over 0.1 eV lower in 8 of 28 repeated cases (by up to 1.19 eV), and to another sort of outcome in 3. On bare oxides alone, it found a lower one in 4 of 7. "], "members": [{"member": "HfF₄(100)", "note": "F* + AlCl(CH₃)₂ → CH₃* + AlFCl(CH₃). Al goes to a bridging F of the same Hf atom. In r²SCAN+rVV10 this path's own products lie 1.2 eV above the saddle. Other bonds have also changed by the path's end. The forms with several ligands are from one search alone. Its own record lists a doubt.", "r²SCAN+rVV10": 0.48, "HSE06-D3(BJ)": 0.66, "rev-vdW-DF2": 0.82, "RPBE": 2.25, "ωB97M-V": 0.53}, {"member": "InF₃(01-12)", "note": "F* + AlCl(CH₃)₂ → CH₃* + AlFCl(CH₃). Al goes to a bridging F of the same In atom. The Al–F bond is already made at the path's start, and its forming may have a barrier. In r²SCAN+rVV10 this path's own products lie 0.8 eV above the saddle. No path was converged up to one of its minima, so a higher saddle may lie there. Other bonds have also changed by the path's end. Another bond has changed by its saddle, so its barrier may be partly another reaction's. The forms with several ligands are from one search alone. Its starting surface may be metastable. Other bonds changed too, so its value isn't this step's."}, {"member": "LaF₃(0001)", "note": "F* + AlCl(CH₃)₂ → CH₃* + AlFCl(CH₃). Al goes to a bridging F that isn't bonded to that La atom. The Al–F bond is already made at the path's start, and its forming may have a barrier. In r²SCAN+rVV10 this path's own products lie 0.8 eV above the saddle. Once the gas had left, the ligand moved to another atom. The forms with several ligands are from one search alone.", "r²SCAN+rVV10": 0.2, "HSE06-D3(BJ)": 0.18, "rev-vdW-DF2": 0.47, "RPBE": 1.63, "ωB97M-V": 0.22}, {"member": "ScF₃(100) at its fivefold site", "note": "F* + AlCl(CH₃)₂ → CH₃* + AlFCl(CH₃). Al goes to a bridging F of the same Sc atom. In r²SCAN+rVV10 this path's own products lie 1.2 eV above the saddle. Other bonds have also changed by the path's end. The forms with several ligands are from one search alone. Its starting surface lies 0.8 eV above its lowest form. Its own record lists a doubt. ", "r²SCAN+rVV10": 0.22, "HSE06-D3(BJ)": 0.35, "rev-vdW-DF2": 0.42, "RPBE": 1.11, "ωB97M-V": 0.28}, {"member": "fluorinated bixbyite In₂O₃(111), with 3.4 F per nm²", "note": "F* + AlCl(CH₃)₂ → CH₃* + AlFCl(CH₃). Al goes to a bridging F of the same In atom. In r²SCAN+rVV10 this path's own products lie 0.9 eV above the saddle. The forms with several ligands are from one search alone. Before this step the metal atom has already moved 2.7 Å from its site. Its starting surface may be metastable. Its own record lists a doubt.", "r²SCAN+rVV10": -0.93, "HSE06-D3(BJ)": -1.04, "rev-vdW-DF2": -0.69, "RPBE": 0.12, "ωB97M-V": -0.94}, {"member": "fluorinated monoclinic HfO₂(-111), with 18.3 F per nm²", "note": "F* + AlCl(CH₃)₂ → CH₃* + AlFCl(CH₃). Al goes to a bridging F that isn't bonded to that Hf atom. The path also pulls the metal atom from its site. The Al–F bond is already made at the path's start, and its forming may have a barrier. In r²SCAN+rVV10 this path's own products lie 1.2 eV above the saddle. No path was converged up to one of its minima, so a higher saddle may lie there. The forms with several ligands are from one search alone. Its own record lists a doubt.", "r²SCAN+rVV10": 0.04, "HSE06-D3(BJ)": -0.14, "rev-vdW-DF2": 0.04, "RPBE": 0.24, "ωB97M-V": 0.04}, {"member": "fluorinated monoclinic ZrO₂(-111), with 18.0 F per nm²", "note": "F* + AlCl(CH₃)₂ → CH₃* + AlFCl(CH₃). Al goes to a bridging F that isn't bonded to that Zr atom. The path also pulls the metal atom from its site. The Al–F bond is already made at the path's start, and its forming may have a barrier. In r²SCAN+rVV10 this path's own products lie 1.2 eV above the saddle. No path was converged up to one of its minima, so a higher saddle may lie there. The forms with several ligands are from one search alone. Its own record lists a doubt.", "r²SCAN+rVV10": 0.14, "HSE06-D3(BJ)": 0.07, "rev-vdW-DF2": 0.22, "RPBE": 0.71, "ωB97M-V": 0.15}, {"member": "fluorinated α-Al₂O₃(0001), with 10.2 F per nm²", "note": "F* + AlCl(CH₃)₂ → CH₃* + AlFCl(CH₃). Al goes to a terminal F that isn't bonded to that Al atom. In r²SCAN+rVV10 this path's own products lie 2.1 eV above the saddle. The forms with several ligands are from one search alone. Its starting surface may be metastable. Its path ends far above the lowest product."}, {"member": "fluorinated α-Al₂O₃(0001), with 15.3 F per nm²", "note": "F* + AlCl(CH₃)₂ → CH₃* + AlFCl(CH₃). Al goes to a bridging F of the same Al atom. The path also pulls the metal atom from its site. In r²SCAN+rVV10 this path's own products lie 1.1 eV above the saddle. No path was converged up to one of its minima, so a higher saddle may lie there. Other bonds have also changed by the path's end. Another bond has changed by its saddle, so its barrier may be partly another reaction's. The forms with several ligands are from one search alone. Other bonds changed too, so its value isn't this step's."}, {"member": "fluorinated β-Ga₂O₃(010), with 11.6 F per nm²", "note": "F* + AlCl(CH₃)₂ → CH₃* + AlFCl(CH₃). Al goes to a bridging F of the same Ga atom. It's on the prepared surface, which can rebuild to a lower form. The forms with several ligands are from one search alone. Before this step the metal atom has already moved 2.8 Å from its site. Its starting surface may be metastable. No path was found."}, {"member": "α-AlF₃(01-12) at its fivefold site", "note": "F* + AlCl(CH₃)₂ → CH₃* + AlFCl(CH₃). Al goes to a bridging F that isn't bonded to that Al atom. The path also pulls the metal atom from its site. The path's last stretch only trades one F for another, and may not be needed. The path starts with the metal atom's site already opened, whose barrier is unknown. In r²SCAN+rVV10 this path's own products lie 1.0 eV above the saddle. No path was converged up to one of its minima, so a higher saddle may lie there. The forms with several ligands are from one search alone. Its path's highest saddle is another motion's."}, {"member": "α-AlF₃(01-12) at its sixfold site", "note": "F* + AlCl(CH₃)₂ → CH₃* + AlFCl(CH₃). Al goes to a terminal F that isn't bonded to that Al atom. The Al–F bond is already made at the path's start, and its forming may have a barrier. In r²SCAN+rVV10 this path's own products lie 1.7 eV above the saddle. No path was converged up to one of its minima, so a higher saddle may lie there. Other bonds have also changed by the path's end. Another bond has changed by its saddle, so its barrier may be partly another reaction's. The forms with several ligands are from one search alone. Other bonds changed too, so its value isn't this step's."}, {"member": "α-AlF₃(01-12) with one added AlF₃ unit", "note": "F* + AlCl(CH₃)₂ → CH₃* + AlFCl(CH₃). Al goes to a terminal F that isn't bonded to that Al atom. The Al–F bond is already made at the path's start, and its forming may have a barrier. In r²SCAN+rVV10 this path's own products lie 0.8 eV above the saddle. Other bonds have also changed by the path's end. The forms with several ligands are from one search alone. Its own record lists a doubt.", "r²SCAN+rVV10": -0.58, "HSE06-D3(BJ)": -0.44, "rev-vdW-DF2": -0.16, "RPBE": 1.03, "ωB97M-V": -0.4}, {"member": "β-ZrF₄(100)", "note": "F* + AlCl(CH₃)₂ → CH₃* + AlFCl(CH₃). Al goes to a bridging F that isn't bonded to that Zr atom. The path's last stretch only trades one F for another, and may not be needed. In r²SCAN+rVV10 this path's own products lie 0.7 eV above the saddle. No path was converged up to one of its minima, so a higher saddle may lie there. In r²SCAN+rVV10 another proposed path, which wasn't followed, has a saddle 0.3 eV lower. Once the gas had left, the ligand moved to another atom. The forms with several ligands are from one search alone. Its path's highest saddle is another motion's."}], "agreement": {"margin": 0.03, "all methods but RPBE": {"on_each_member's_sign": {"agree": 6, "disagree": 1}, "on_each_pair's_order": {"agree": 20, "disagree": 1}}, "all methods": {"on_each_member's_sign": {"agree": 4, "disagree": 3}, "on_each_pair's_order": {"agree": 18, "disagree": 3}}, "HSE06-D3(BJ) against r²SCAN+rVV10": {"on_each_member's_sign": {"agree": 6, "disagree": 1}, "on_each_pair's_order": {"agree": 20, "disagree": 0, "too_close_to_tell": 1}, "mean_difference": 0.01, "mean_absolute_difference_as_percent_of_the_mean_size": 32.0, "mean_absolute_difference_in_changes_between_members_as_percent_of_their_mean_size": 29.7}, "rev-vdW-DF2 against r²SCAN+rVV10": {"on_each_member's_sign": {"agree": 7, "disagree": 0}, "on_each_pair's_order": {"agree": 20, "disagree": 0, "too_close_to_tell": 1}, "mean_difference": 0.221, "mean_absolute_difference_as_percent_of_the_mean_size": 59.8, "mean_absolute_difference_in_changes_between_members_as_percent_of_their_mean_size": 30.9}, "ωB97M-V against r²SCAN+rVV10": {"on_each_member's_sign": {"agree": 7, "disagree": 0}, "on_each_pair's_order": {"agree": 20, "disagree": 0, "too_close_to_tell": 1}, "mean_difference": 0.0443, "mean_absolute_difference_as_percent_of_the_mean_size": 12.7, "mean_absolute_difference_in_changes_between_members_as_percent_of_their_mean_size": 12.2}, "RPBE against r²SCAN+rVV10": {"on_each_member's_sign": {"agree": 5, "disagree": 2}, "on_each_pair's_order": {"agree": 18, "disagree": 2, "too_close_to_tell": 1}, "mean_difference": 1.07, "mean_absolute_difference_as_percent_of_the_mean_size": 290.3, "mean_absolute_difference_in_changes_between_members_as_percent_of_their_mean_size": 122.4}}}, {"quantity": "the adsorption energy, in eV", "methods_and_checks": ["A model of a step in thermal atomic layer etching. Materials and reagents are varied systematically, so this pair needn't be a known or workable etch. A star marks what is bound to the surface. Each gas is the one written molecule, though some would condense or form dimers, as those of Al and Ga do strongly. Plane-wave PAW DFT on slabs in the DFT code, with no zero-point terms. A learned potential proposed the structures, r²SCAN+rVV10 converged them, and any other method is a single point on those. This sort missed our check against the temperatures at which chlorosilanes begin to exchange Cl for F on fluoride powders, which tests only an order. Over 14 cases, the path's highest point over the free reagent in r²SCAN+rVV10 put 16 of 22 like pairs (73%) in the measured order, where the mark was 75% and chance gives 50%. No other reagent or sort of surface was tested. Si(CH₃)₄, which doesn't react, lay above SiCl₄ on 5 of the 5 fluorides that have both values, where the mark was 5 of 6. No single step's measured barrier was found. RPBE has no dispersion term, so can put a state that dispersion binds, as it does a large adsorbed molecule, far too high. The methods' agreement is therefore also counted without it. A search with twice the effort and another seed led DFT to a highest saddle or a product over 0.1 eV lower in 8 of 28 repeated cases (by up to 1.19 eV), and to another sort of outcome in 3. On bare oxides alone, it found a lower one in 4 of 7. "], "members": [{"member": "HfF₄(100)", "note": "F* + AlCl(CH₃)₂ → CH₃* + AlFCl(CH₃). The gas is bound as an adduct, by its Al to the surface's F. The forms with several ligands are from one search alone. Its own record lists a doubt.", "HSE06-D3(BJ)": -1.51, "rev-vdW-DF2": -1.27, "RPBE": -0.15}, {"member": "InF₃(01-12)", "note": "F* + AlCl(CH₃)₂ → CH₃* + AlFCl(CH₃). The gas is bound as an adduct, by its Al to the surface's F. The forms with several ligands are from one search alone. Its starting surface may be metastable. Its own record lists a doubt.", "r²SCAN+rVV10": -2.64, "HSE06-D3(BJ)": -2.6, "rev-vdW-DF2": -2.32, "RPBE": -1.4, "ωB97M-V": -2.58}, {"member": "LaF₃(0001)", "note": "F* + AlCl(CH₃)₂ → CH₃* + AlFCl(CH₃). The gas is bound as an adduct, by its Al to the surface's F. Once the gas had left, the ligand moved to another atom. The forms with several ligands are from one search alone.", "r²SCAN+rVV10": -1.88, "HSE06-D3(BJ)": -1.94, "rev-vdW-DF2": -1.57, "RPBE": -0.54, "ωB97M-V": -1.87}, {"member": "ScF₃(100) at its fivefold site", "note": "F* + AlCl(CH₃)₂ → CH₃* + AlFCl(CH₃). The gas is bound as an adduct, by its Al to the surface's F. The forms with several ligands are from one search alone. Its starting surface lies 0.8 eV above its lowest form. Its own record lists a doubt. ", "r²SCAN+rVV10": -2.48, "HSE06-D3(BJ)": -2.37, "rev-vdW-DF2": -2.04, "RPBE": -0.98}, {"member": "fluorinated bixbyite In₂O₃(111), with 3.4 F per nm²", "note": "F* + AlCl(CH₃)₂ → CH₃* + AlFCl(CH₃). The gas is bound as an adduct, by its Al to the surface's F. The forms with several ligands are from one search alone. Before this step the metal atom has already moved 2.7 Å from its site. Its starting surface may be metastable. Its own record lists a doubt.", "HSE06-D3(BJ)": -2.66, "rev-vdW-DF2": -2.16, "RPBE": -1.22}, {"member": "fluorinated monoclinic HfO₂(-111), with 18.3 F per nm²", "note": "F* + AlCl(CH₃)₂ → CH₃* + AlFCl(CH₃). The gas is bound as an adduct, by its Al to the surface's F. The forms with several ligands are from one search alone. Its own record lists a doubt.", "r²SCAN+rVV10": -1.42, "HSE06-D3(BJ)": -1.48, "rev-vdW-DF2": -1.12, "RPBE": 0.06, "ωB97M-V": -1.48}, {"member": "fluorinated monoclinic ZrO₂(-111), with 18.0 F per nm²", "note": "F* + AlCl(CH₃)₂ → CH₃* + AlFCl(CH₃). The gas is bound as an adduct, by its Al to the surface's F. The forms with several ligands are from one search alone. Its own record lists a doubt.", "r²SCAN+rVV10": -1.42, "HSE06-D3(BJ)": -1.49, "rev-vdW-DF2": -1.13, "RPBE": 0.03, "ωB97M-V": -1.46}, {"member": "fluorinated α-Al₂O₃(0001), with 10.2 F per nm²", "note": "F* + AlCl(CH₃)₂ → CH₃* + AlFCl(CH₃). The gas is bound as an adduct, by its Al to the surface's F. The forms with several ligands are from one search alone. Its starting surface may be metastable. Its own record lists a doubt.", "HSE06-D3(BJ)": -1.61, "rev-vdW-DF2": -1.37, "RPBE": -0.56, "ωB97M-V": -1.57}, {"member": "fluorinated α-Al₂O₃(0001), with 15.3 F per nm²", "note": "F* + AlCl(CH₃)₂ → CH₃* + AlFCl(CH₃). The forms with several ligands are from one search alone. Its own record lists a doubt.", "r²SCAN+rVV10": -0.46, "HSE06-D3(BJ)": -0.58, "rev-vdW-DF2": -0.41, "RPBE": 0.21, "ωB97M-V": -0.5}, {"member": "fluorinated β-Ga₂O₃(010), with 11.6 F per nm²", "note": "F* + AlCl(CH₃)₂ → CH₃* + AlFCl(CH₃). The gas is bound as an adduct, by its Al to the surface's F. It's on the prepared surface, which can rebuild to a lower form. The forms with several ligands are from one search alone. Before this step the metal atom has already moved 2.8 Å from its site. Its starting surface may be metastable. Its own record lists a doubt.", "HSE06-D3(BJ)": -1.89, "rev-vdW-DF2": -1.56, "RPBE": -0.05, "ωB97M-V": -2.01}, {"member": "α-AlF₃(01-12) at its fivefold site", "note": "No reliable value was found."}, {"member": "α-AlF₃(01-12) at its sixfold site", "note": "F* + AlCl(CH₃)₂ → CH₃* + AlFCl(CH₃). The gas is bound as an adduct, by its Al to the surface's F. The forms with several ligands are from one search alone. Its own record lists a doubt.", "r²SCAN+rVV10": -2.11, "HSE06-D3(BJ)": -2.04, "RPBE": -0.88, "ωB97M-V": -2.06}, {"member": "α-AlF₃(01-12) with one added AlF₃ unit", "note": "F* + AlCl(CH₃)₂ → CH₃* + AlFCl(CH₃). The gas is bound as an adduct, by its Al to the surface's F. The forms with several ligands are from one search alone. Its own record lists a doubt.", "r²SCAN+rVV10": -2.29, "HSE06-D3(BJ)": -2.21, "rev-vdW-DF2": -1.96, "RPBE": -0.91, "ωB97M-V": -2.24}, {"member": "β-ZrF₄(100)", "note": "F* + AlCl(CH₃)₂ → CH₃* + AlFCl(CH₃). The gas is bound as an adduct, by its Al to the surface's F. Once the gas had left, the ligand moved to another atom. The forms with several ligands are from one search alone. Its own record lists a doubt.", "HSE06-D3(BJ)": -1.48, "rev-vdW-DF2": -1.26, "RPBE": -0.07, "ωB97M-V": -1.62}]}, {"quantity": "the reaction energy, in eV", "methods_and_checks": ["A model of a step in thermal atomic layer etching. Materials and reagents are varied systematically, so this pair needn't be a known or workable etch. A star marks what is bound to the surface. Each gas is the one written molecule, though some would condense or form dimers, as those of Al and Ga do strongly. Plane-wave PAW DFT on slabs in the DFT code, with no zero-point terms. A learned potential proposed the structures, r²SCAN+rVV10 converged them, and any other method is a single point on those. This sort missed our check against the temperatures at which chlorosilanes begin to exchange Cl for F on fluoride powders, which tests only an order. Over 14 cases, the path's highest point over the free reagent in r²SCAN+rVV10 put 16 of 22 like pairs (73%) in the measured order, where the mark was 75% and chance gives 50%. No other reagent or sort of surface was tested. Si(CH₃)₄, which doesn't react, lay above SiCl₄ on 5 of the 5 fluorides that have both values, where the mark was 5 of 6. No single step's measured barrier was found. RPBE has no dispersion term, so can put a state that dispersion binds, as it does a large adsorbed molecule, far too high. The methods' agreement is therefore also counted without it. A search with twice the effort and another seed led DFT to a highest saddle or a product over 0.1 eV lower in 8 of 28 repeated cases (by up to 1.19 eV), and to another sort of outcome in 3. On bare oxides alone, it found a lower one in 4 of 7. "], "members": [{"member": "HfF₄(100)", "note": "F* + AlCl(CH₃)₂ → CH₃* + AlFCl(CH₃). The forms with several ligands are from one search alone. The surface after is in the lowest form that was found with the ligand on that atom, and not the path's own. With 3 CH₃, a form with a ligand on a neighbouring atom may lie lower. Its own record lists a doubt. ", "r²SCAN+rVV10": 1.12, "rev-vdW-DF2": 1.13, "RPBE": 1.45, "HSE06-D3(BJ)": 1.11, "ωB97M-V": 1.13}, {"member": "InF₃(01-12)", "note": "F* + AlCl(CH₃)₂ → CH₃* + AlFCl(CH₃). Its starting surface may be metastable. The surface after is in the lowest form that was found with the ligand on that atom, and not the path's own. In that form, 1 CH₃ lies under the surface, and no way there was calculated. So that state's energy isn't that of binding on top. In that form, a ligand is mainly bonded to a neighbouring In atom. In the search for that form, the learned potential met a form 2.40 eV below the given one, in which a ligand broke up or bonded to another atom than a metal's, and which DFT didn't calculate (DFT met a form 0.13 eV lower in which a ligand was no longer bonded to the reacting atom). Its own record lists a doubt.", "r²SCAN+rVV10": 0.03, "rev-vdW-DF2": -0.09, "RPBE": 0.01, "HSE06-D3(BJ)": -0.07, "ωB97M-V": 0.02}, {"member": "LaF₃(0001)", "note": "F* + AlCl(CH₃)₂ → CH₃* + AlFCl(CH₃). Once the gas had left, the ligand moved to another atom. A first search with the ligand held on the reacting atom put it 0.5 eV higher in r²SCAN+rVV10. The forms with several ligands are from one search alone.", "r²SCAN+rVV10": 1.02, "HSE06-D3(BJ)": 1.0, "rev-vdW-DF2": 1.0, "RPBE": 1.16, "ωB97M-V": 1.0}, {"member": "ScF₃(100) at its fivefold site", "note": "F* + AlCl(CH₃)₂ → CH₃* + AlFCl(CH₃). The surfaces before and after are each in the lowest form that was found with the ligand on that atom, and not the path's own. With 3 CH₃, a form with a ligand on a neighbouring atom may lie lower. Its own record lists a doubt.", "r²SCAN+rVV10": 1.24, "rev-vdW-DF2": 1.35, "HSE06-D3(BJ)": 1.38, "ωB97M-V": 1.27}, {"member": "fluorinated bixbyite In₂O₃(111), with 3.4 F per nm²", "note": "No reliable value was found."}, {"member": "fluorinated monoclinic HfO₂(-111), with 18.3 F per nm²", "note": "No reliable value was found."}, {"member": "fluorinated monoclinic ZrO₂(-111), with 18.0 F per nm²", "note": "F* + AlCl(CH₃)₂ → CH₃* + AlFCl(CH₃). The forms with several ligands are from one search alone. It's to the product of this one path. Its own record lists a doubt.", "r²SCAN+rVV10": 1.31, "HSE06-D3(BJ)": 1.17, "rev-vdW-DF2": 0.98, "RPBE": 0.0, "ωB97M-V": 1.37}, {"member": "fluorinated α-Al₂O₃(0001), with 10.2 F per nm²", "note": "F* + AlCl(CH₃)₂ → CH₃* + AlFCl(CH₃). The forms with several ligands are from one search alone. Its starting surface may be metastable. The surface after is in the lowest form that was found with the ligand on that atom, and not the path's own. Its own record lists a doubt.", "r²SCAN+rVV10": 1.37, "rev-vdW-DF2": 1.23, "RPBE": 1.33, "HSE06-D3(BJ)": 1.28, "ωB97M-V": 1.31}, {"member": "fluorinated α-Al₂O₃(0001), with 15.3 F per nm²", "note": "F* + AlCl(CH₃)₂ → CH₃* + AlFCl(CH₃). The surface after is in the lowest form that was found with the ligand on that atom, and not the path's own. Its own record lists a doubt.", "HSE06-D3(BJ)": 1.45, "ωB97M-V": 1.53}, {"member": "fluorinated β-Ga₂O₃(010), with 11.6 F per nm²", "note": "F* + AlCl(CH₃)₂ → CH₃* + AlFCl(CH₃). It's on the prepared surface, which can rebuild to a lower form. The forms with several ligands are from one search alone. Before this step the metal atom has already moved 2.8 Å from its site. Its starting surface may be metastable. Other bonds changed too, so its value isn't this step's."}, {"member": "α-AlF₃(01-12) at its fivefold site", "note": "No reliable value was found."}, {"member": "α-AlF₃(01-12) at its sixfold site", "note": "F* + AlCl(CH₃)₂ → CH₃* + AlFCl(CH₃). The forms with several ligands are from one search alone. Other bonds changed too, so its value isn't this step's."}, {"member": "α-AlF₃(01-12) with one added AlF₃ unit", "note": "F* + AlCl(CH₃)₂ → CH₃* + AlFCl(CH₃). The forms with several ligands are from one search alone. Other bonds changed too, so its value isn't this step's."}, {"member": "β-ZrF₄(100)", "note": "No reliable value was found."}]}]}